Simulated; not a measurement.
{"material": "amorphous SiO₂/largely crystalline HfO₂ with an oxide layer of 75% Ga and 25% Ti", "family": "dipole layers between amorphous silica and largely crystalline hafnia", "design": {"dopant": "Ga", "codopant": "Ti", "share": 25}, "added_cations_1e14_per_cm2": {"Ga": 5.44, "Ti": 1.81}, "method": "Learned potentials made this structure. NEP89 quenched the two films, and PET-MAD relaxed them, and then, with every mass set to 25 u, melted the middle of the stack at 5000 K, held it at 3200 K for 4.5 ps, cooled it to 1400 K in 9 ps and then to 100 K, and relaxed it. r²SCAN at 500 eV (PAW, Γ point, dipole correction) then relaxed it for up to 12 steps, towards 0.12 eV/Å. Atoms tagged 0 stayed where the potentials put them, and those tagged 2 moved as one body. The undoped stacks' and crystalline oxides' values were calculated beforehand in the DFT code, with the same PAW files. A threshold shift is the vacuum step of a blank, which is the same stack with a layer of HfO₂, less this stack's.", "check_against_measurements": "This method missed its check: for six elements, differences between mean shifts were 0.32 V off, where 0.25 was allowed and predicting no change gives 0.44. That supports a large change's direction, and not its size. The other quantities are unchecked. No measured shift was compared for Ga. Measured with Ti alone, in other stacks: about +0.25 V for 1 nm of its oxide (Maeng et al., Applied Physics Letters 96, 082905, 2010).", "limits": "There is no silicon channel, gate metal or fixed charge, and the layer was put at the interface by hand. The potentials have no explicit long-range electrostatics. PET-MAD's energies favour large dipoles more than r²SCAN's do, so it probably exaggerates differences between layers. The slab's free faces can set its gap. The melt's height is fixed by an assumed volume for each oxide, which the added thickness mostly repeats.", "note": "This is one small glass. Its step scatters from glass to glass by 0.6 to 1.2 V, depending on the layer, so only the mean of many is a prediction. A state's shares are as the DFT code divides it among the atoms, and another division would give other shares.", "zero_of_the_shifts": "The blank only adds HfO₂ to HfO₂, which should shift nothing, yet its vacuum step lies 0.26 ± 0.05 V from that of the stack with no layer, for an unknown cause. So the zero of these shifts is unsure by about that much, and those from the blank were mostly more negative than the measured ones.", "threshold_shift_of_all_cells_V": {"mean": 0.077, "standard_error": 0.066, "cells": 128, "mean_from_the_stack_with_no_layer": 0.342}, "r2SCAN": {"vacuum_step_hafnia_less_silica_eV": -2.997, "slab_gap_eV": 2.264, "highest_filled_state_shares": {"Si": 0.04, "O": 0.95, "Hf": 0.0, "Ga": 0.0, "Ti": 0.0}, "lowest_empty_state_shares": {"Si": 0.0, "O": 0.22, "Hf": 0.05, "Ga": 0.01, "Ti": 0.72}, "threshold_shift_V": 1.065, "largest_force_left_eV_per_angstrom": 0.09, "dopants": {"Ga": {"effective_coordination_number": 3.92, "oxygen_bond_angstrom": 1.87, "share_of_its_oxygens_on_Si": 0.52, "share_of_its_oxygens_on_Hf": 0.52}, "Ti": {"effective_coordination_number": 4.13, "oxygen_bond_angstrom": 1.85, "share_of_its_oxygens_on_Si": 0.56, "share_of_its_oxygens_on_Hf": 0.44}}, "Si_O_Si_bridges": 39, "oxygens_on_one_Si": 18, "O_O_bonds": 0}, "structure_from_the_learned_potentials": {"cell_angstrom": [10.5, 10.5, 29.0], "elements": "Si O O O O Si Si O O O Si O Si O O Si Si O Si Si O O O O O O O Si O O Si O O O O O O O Si O Si Si O O Si O Si O O O O Si O O O O Si O O O Si O O Si O O Si O O Si Si Si O Hf Hf O O O O O O O O Hf O Hf O O O O O Hf O Hf O Hf O O O O O Hf Hf O O Hf Hf O O O O O Hf Hf O O O O Hf Hf O O O O Hf Hf O O O O Hf Hf O O Hf Hf O Hf Hf O O O Hf O O Ga O Ga Ga O Ti O O O O O O O O Ti Ga Ga O Ga O", "tags": "000001011011011100101010101100101100001101100101011011011110000110100100221222121111112221212121122121112212111222111122122112111222222112212211111111111111111111111", "positions_angstrom": [[2.89, 8.423, 5.939], [7.888, 6.806, 6.287], [8.286, 2.009, 7.265], [9.665, 8.575, 5.791], [4.387, 8.602, 5.363], [10.444, 2.002, 11.95], [6.776, 9.222, 8.82], [4.71, 3.798, 10.231], [9.127, 5.641, 13.42], [8.072, 8.752, 7.956], [3.731, 1.223, 14.285], [0.074, 4.6, 10.056], [1.938, 3.24, 7.006], [5.854, 1.603, 10.638], [7.096, 3.97, 13.113], [9.337, 5.586, 10.021], [1.843, 8.073, 8.48], [3.144, 2.26, 6.526], [7.379, 9.396, 13.295], [1.388, 6.0, 6.481], [6.972, 5.517, 15.309], [4.971, 0.527, 5.774], [0.496, 0.849, 12.921], [1.742, 9.541, 5.582], [8.249, 4.876, 11.0], [8.966, 5.626, 8.475], [9.659, 7.041, 10.668], [8.567, 4.398, 12.513], [0.643, 9.047, 7.939], [0.4, 2.81, 6.702], [9.301, 0.389, 9.84], [2.182, 4.626, 6.243], [4.233, 9.951, 11.31], [5.244, 7.964, 16.26], [7.006, 9.18, 5.528], [5.868, 2.868, 6.218], [1.496, 6.551, 8.012], [10.315, 5.756, 6.183], [9.88, 8.385, 11.53], [6.048, 8.385, 9.942], [8.16, 8.385, 6.362], [6.84, 4.003, 14.703], [9.673, 3.227, 12.708], [10.125, 0.452, 6.311], [8.85, 5.644, 6.852], [1.201, 2.532, 11.045], [0.329, 9.528, 6.401], [2.438, 8.19, 9.955], [4.987, 1.571, 8.277], [9.216, 1.443, 11.052], [0.57, 8.032, 12.691], [9.874, 1.693, 7.283], [10.127, 9.592, 10.473], [7.751, 10.487, 9.478], [2.157, 7.042, 5.503], [6.577, 0.01, 12.497], [5.254, 0.589, 11.745], [1.513, 4.806, 13.498], [4.468, 1.474, 12.888], [5.635, 9.435, 7.693], [4.702, 1.822, 6.685], [6.578, 3.609, 8.579], [3.113, 8.473, 7.556], [2.817, 4.222, 14.284], [4.094, 4.555, 13.343], [1.97, 3.516, 8.591], [1.471, 3.839, 10.105], [10.328, 1.296, 8.768], [8.047, 4.34, 6.388], [5.521, 2.653, 9.442], [7.188, 3.207, 7.11], [5.518, 9.542, 6.08], [3.47, 2.178, 21.809], [10.469, 0.708, 23.202], [1.826, 6.438, 16.628], [6.965, 2.177, 21.813], [5.214, 4.665, 23.579], [5.22, 7.106, 23.63], [8.383, 7.906, 16.252], [5.221, 9.914, 23.575], [6.419, 0.657, 17.558], [8.726, 8.841, 20.016], [0.166, 6.272, 18.066], [3.194, 10.203, 19.576], [3.668, 9.408, 17.711], [10.356, 4.783, 19.464], [10.466, 4.706, 21.622], [10.464, 7.429, 21.816], [10.475, 9.957, 21.618], [8.854, 1.029, 16.652], [1.722, 9.912, 23.573], [4.955, 7.65, 18.308], [3.467, 4.706, 21.623], [3.598, 4.732, 19.387], [10.467, 2.18, 21.816], [7.173, 4.814, 19.467], [1.689, 8.861, 19.99], [3.468, 7.427, 21.819], [8.715, 4.665, 23.577], [10.053, 9.134, 17.851], [6.972, 7.425, 21.81], [7.03, 1.265, 15.746], [8.83, 7.525, 18.365], [3.156, 6.427, 18.263], [1.722, 1.853, 23.625], [3.47, 0.707, 23.2], [5.307, 2.284, 18.355], [8.714, 7.11, 23.637], [5.037, 0.799, 19.645], [5.011, 8.783, 19.959], [8.806, 3.484, 19.963], [3.474, 9.952, 21.618], [6.968, 5.959, 23.206], [8.716, 3.295, 22.104], [5.324, 3.548, 19.99], [5.472, 5.946, 19.216], [7.849, 10.229, 14.688], [2.88, 2.574, 14.625], [6.966, 0.71, 23.204], [8.717, 8.545, 22.101], [1.604, 0.822, 19.227], [1.715, 4.662, 23.578], [8.722, 9.918, 23.57], [3.742, 3.375, 17.982], [9.064, 5.01, 16.228], [1.717, 8.543, 22.101], [2.61, 7.973, 15.666], [4.811, 0.524, 15.398], [8.764, 6.099, 19.924], [5.215, 1.858, 23.632], [5.217, 3.297, 22.104], [5.22, 8.543, 22.103], [1.711, 7.104, 23.631], [6.968, 9.955, 21.621], [10.463, 5.958, 23.207], [6.93, 10.094, 19.456], [1.715, 4.103, 19.858], [1.718, 3.295, 22.102], [3.465, 5.957, 23.209], [9.875, 3.72, 17.646], [8.716, 1.858, 23.631], [6.969, 4.703, 21.622], [0.012, 10.133, 19.522], [7.093, 3.18, 18.092], [0.148, 6.095, 15.49], [8.784, 2.244, 18.167], [2.427, 4.885, 10.854], [6.827, 7.38, 15.367], [0.368, 6.215, 13.585], [6.904, 8.407, 18.36], [3.854, 9.245, 15.869], [2.803, 10.309, 14.369], [7.902, 5.736, 17.683], [0.27, 9.322, 15.22], [8.699, 0.79, 19.346], [8.646, 8.842, 12.478], [5.828, 2.896, 15.297], [2.77, 4.999, 15.742], [6.476, 8.173, 13.806], [4.091, 4.997, 11.494], [1.043, 9.862, 13.742], [9.291, 9.665, 16.098], [8.229, 3.345, 15.397], [4.242, 8.306, 10.52], [4.459, 6.692, 11.368]]}, "structure_after_r2SCAN": {"cell_angstrom": [10.5, 10.5, 29.0], "elements": "Si O O O O Si Si O O O Si O Si O O Si Si O Si Si O O O O O O O Si O O Si O O O O O O O Si O Si Si O O Si O Si O O O O Si O O O O Si O O O Si O O Si O O Si O O Si Si Si O Hf Hf O O O O O O O O Hf O Hf O O O O O Hf O Hf O Hf O O O O O Hf Hf O O Hf Hf O O O O O Hf Hf O O O O Hf Hf O O O O Hf Hf O O O O Hf Hf O O Hf Hf O Hf Hf O O O Hf O O Ga O Ga Ga O Ti O O O O O O O O Ti Ga Ga O Ga O", "tags": "000001011011011100101010101100101100001101100101011011011110000110100100221222121111112221212121122121112212111222111122122112111222222112212211111111111111111111111", "positions_angstrom": [[2.89, 8.423, 5.939], [7.888, 6.806, 6.287], [8.286, 2.009, 7.265], [9.665, 8.575, 5.791], [4.387, 8.602, 5.363], [10.335, 2.11, 11.916], [6.776, 9.222, 8.82], [4.664, 3.815, 10.175], [9.012, 5.695, 13.524], [8.072, 8.752, 7.956], [3.605, 1.444, 14.123], [0.056, 4.66, 10.1], [1.938, 3.24, 7.006], [5.872, 1.653, 10.599], [6.932, 4.107, 13.067], [9.319, 5.642, 10.017], [1.843, 8.073, 8.48], [3.144, 2.26, 6.526], [7.284, 9.533, 13.194], [1.388, 6.0, 6.481], [6.722, 5.764, 15.199], [4.971, 0.527, 5.774], [0.315, 0.974, 12.94], [1.742, 9.541, 5.582], [8.202, 5.012, 11.02], [8.966, 5.626, 8.475], [9.629, 7.113, 10.649], [8.442, 4.493, 12.526], [0.643, 9.047, 7.939], [0.4, 2.81, 6.702], [9.268, 0.452, 9.812], [2.182, 4.626, 6.243], [4.229, 9.998, 11.299], [5.154, 8.283, 16.129], [7.006, 9.18, 5.528], [5.868, 2.868, 6.218], [1.496, 6.551, 8.012], [10.315, 5.756, 6.183], [9.802, 8.488, 11.466], [6.05, 8.417, 9.967], [8.16, 8.385, 6.362], [6.615, 4.238, 14.653], [9.538, 3.319, 12.682], [10.125, 0.452, 6.311], [8.85, 5.644, 6.852], [1.139, 2.594, 11.057], [0.329, 9.528, 6.401], [2.429, 8.214, 9.962], [4.987, 1.571, 8.277], [9.134, 1.538, 10.994], [0.459, 8.154, 12.653], [9.874, 1.693, 7.283], [10.128, 9.688, 10.451], [7.733, 10.501, 9.467], [2.157, 7.042, 5.503], [6.47, 0.26, 12.586], [5.175, 0.71, 11.692], [1.4, 4.943, 13.394], [4.295, 1.676, 12.702], [5.635, 9.435, 7.693], [4.702, 1.822, 6.685], [6.578, 3.609, 8.579], [3.113, 8.473, 7.556], [2.712, 4.426, 14.208], [4.037, 4.715, 13.323], [1.97, 3.516, 8.591], [1.45, 3.878, 10.091], [10.328, 1.296, 8.768], [8.047, 4.34, 6.388], [5.504, 2.681, 9.407], [7.188, 3.207, 7.11], [5.518, 9.542, 6.08], [3.337, 2.674, 21.611], [10.336, 1.204, 23.004], [1.735, 6.762, 16.463], [6.832, 2.674, 21.615], [5.081, 5.161, 23.381], [5.087, 7.603, 23.432], [8.318, 8.023, 16.053], [5.088, 10.411, 23.377], [6.317, 1.017, 17.353], [8.591, 9.297, 19.828], [0.077, 6.701, 17.929], [3.065, 10.642, 19.344], [3.51, 9.745, 17.505], [10.228, 5.186, 19.254], [10.333, 5.202, 21.424], [10.331, 7.925, 21.618], [10.342, 10.453, 21.42], [8.735, 1.319, 16.387], [1.589, 10.408, 23.375], [4.846, 8.046, 18.169], [3.334, 5.203, 21.425], [3.479, 5.144, 19.2], [10.334, 2.677, 21.618], [7.05, 5.194, 19.276], [1.556, 9.311, 19.801], [3.334, 7.923, 21.621], [8.582, 5.162, 23.379], [9.878, 9.515, 17.675], [6.839, 7.921, 21.612], [6.908, 1.467, 15.518], [8.71, 7.875, 18.205], [3.052, 6.83, 18.097], [1.588, 2.35, 23.427], [3.337, 1.204, 23.002], [5.184, 2.721, 18.07], [8.58, 7.606, 23.438], [4.864, 1.254, 19.369], [4.906, 9.247, 19.765], [8.68, 3.94, 19.804], [3.34, 10.448, 21.42], [6.835, 6.455, 23.008], [8.583, 3.792, 21.906], [5.191, 3.961, 19.774], [5.354, 6.367, 19.075], [7.77, 10.306, 14.618], [2.769, 2.774, 14.546], [6.833, 1.206, 23.006], [8.584, 9.041, 21.903], [1.473, 1.237, 18.966], [1.582, 5.158, 23.38], [8.588, 10.414, 23.371], [3.614, 3.824, 17.776], [8.883, 5.41, 15.962], [1.584, 9.039, 21.903], [2.568, 8.194, 15.401], [4.736, 0.731, 15.171], [8.636, 6.526, 19.754], [5.082, 2.355, 23.434], [5.084, 3.794, 21.906], [5.087, 9.04, 21.904], [1.578, 7.6, 23.433], [6.835, 10.451, 21.423], [10.33, 6.454, 23.009], [6.83, 10.518, 19.227], [1.587, 4.506, 19.688], [1.585, 3.792, 21.904], [3.332, 6.453, 23.011], [9.751, 4.124, 17.42], [8.582, 2.354, 23.433], [6.836, 5.199, 21.424], [-0.121, 10.567, 19.308], [6.993, 3.541, 17.951], [0.086, 6.386, 15.36], [8.676, 2.625, 17.808], [2.42, 4.921, 10.833], [6.674, 7.622, 15.248], [0.284, 6.363, 13.487], [6.803, 8.824, 18.154], [3.738, 9.51, 15.678], [2.686, 10.539, 14.23], [7.786, 6.061, 17.534], [0.234, 9.463, 15.163], [8.597, 1.243, 19.086], [8.533, 8.98, 12.356], [5.638, 3.133, 15.326], [2.651, 5.274, 15.624], [6.352, 8.31, 13.634], [4.09, 5.039, 11.439], [0.955, 9.979, 13.651], [9.207, 9.898, 15.906], [8.037, 3.639, 15.321], [4.236, 8.352, 10.483], [4.467, 6.726, 11.31]]}, "run_times": ["melt and quench of 2 cells with the learned potential PET-MAD, 64 runs (165 atoms): 2,139 to 5,651 s each on 4 vCPUs (AMD EPYC, Intel Xeon).", "r²SCAN relaxation, 128 runs (165 atoms): 107 to 778 s each on 16 vCPUs (AMD EPYC, Intel Xeon).", "HSE06 single point, 4 runs (165 atoms): 545 to 797 s each on 16 vCPUs (AMD EPYC)."]}